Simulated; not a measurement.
{"formula": "HfTi3Mn2", "space_group": "P4/mmm", "property": "plasma frequency and Fermi velocity", "method": {"name": "r²SCAN", "program": "The DFT code and BoltzTraP2 26.3.1", "known_error": "In our tests on 28 metals, its plasma frequencies missed the measured ones by 13% in the median and were mostly too high, most of all in the magnets Fe and FeSn, at 1.7 and 2.6 times the measured."}, "notes": ["BoltzTraP2 interpolated the bands from 207 irreducible k-points. The sums over the Fermi surface are at 300 K, without spin–orbit coupling. The plasma frequency is Drude's, unscreened. All electrons are taken to have one mean free path λ, which isn't calculated. Correlations that make electrons heavier are left out.", "These are the figures of the magnetic order that is given, and can change much with that order.", "The remaining notes are on the crystal's structure and ground state.", "r²SCAN can give a metal moments that are too large, or that the real one lacks, and can choose the wrong order."], "values": {"plasma_frequency_eV": 4.4, "rms_fermi_velocity_1e5_m_per_s": 3.11, "resistivity_times_mean_free_path_1e-16_ohm_m2": 8.44, "lowest_plasma_frequency_eV": 2.65, "highest_plasma_frequency_eV": 5.05, "resistivity_times_mean_free_path_along_best_axis_1e-16_ohm_m2": 6.43, "resistivity_times_mean_free_path_along_worst_axis_1e-16_ohm_m2": 22.4, "spin_polarisation_of_current_percent": -5}, "structure": {"cell": {"a": 3.124, "c": 10.049}, "sites": [["Hf", "1a", 0, 0, 0], ["Ti", "1d", 0.5, 0.5, 0.5], ["Ti", "2h", 0.5, 0.5, 0.2017], ["Mn", "2g", 0, 0, 0.3527]], "relaxed_in": "r²SCAN", "starting_structure": "a calculated one from the Alexandria database"}, "ground_state": {"method": "r²SCAN", "program": "dft", "energy_above_hull_meV_per_atom": 71, "magnetic_order": "ferrimagnetic"}, "notes_on_the_results": {"notes": ["The plasma frequency is 5.05 eV in the ab plane and 2.65 along c, with a root mean square of 4.40.", "The resistivity times λ is 6.43 × 10⁻¹⁶ Ω m² in the ab plane and 22.4 along c, with a harmonic mean of 8.44.", "The mean plasma frequency is 3.03 eV for the majority spin and 3.19 eV for the minority spin, which add in squares. In these sums the two spins have 0.39 and 0.86 states per eV and atom, with root-mean-square velocities of 3.83 and 2.71 × 10⁵ m/s. With one relaxation time, the current's spin polarisation is 5%, in favour of the minority spin."]}, "run_times": {"this_property": ["r²SCAN single point with band energies (6 atoms, 864 k-points, bands at 84 k-points, spin-polarised): 29 s on 4 vCPUs (AMD EPYC).", "r²SCAN single point with band energies, 2 runs (6 atoms, 864 k-points, spin-polarised): 14 s (bands at 207 k-points) and 15 s (bands at 320 k-points) on 16 vCPUs (AMD EPYC).", "BoltzTraP2, band interpolation and Boltzmann transport, 2 runs (6 atoms, 16 bands): 6 s (84 irreducible k-points) and 6 s (207 irreducible k-points) on 4 vCPUs (AMD EPYC).", "Together these used 10 vCPU-minutes."]}}